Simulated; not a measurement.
{"formula": "ZrInSb", "space_group": "P4/nmm", "property": "orbital make-up of the electronic states", "method": {"name": "r²SCAN+rVV10, with Löwdin's projections of the states", "program": "our DFT code", "known_error": "In our tests on 61 crystals, our DFT code and VASP agreed within 0.05 eV on a centre and 1 point on a share nine times in ten, but another choice of orbitals often changes a share by 10 to 60% of itself, and typically moves a centre by 0.1 eV, or by 0.3 for an early metal's d and 0.7 for a metal's p."}, "notes": ["Our DFT code projects the states on free atoms' orbitals, made orthogonal by Löwdin's method, and our own script averages over energy, so counts and shares are approximate.", "A shell's centre is the mean energy of the middle 80% of its filled states, over all its element's atoms, and its marks are the means around their 10% and 90% points. Its count includes its share of the bonds, so a formally empty shell has one too.", "Energies are from the Fermi level, and states are counted down to −17 eV. A shell may have gaps between its marks, so its centre is a mean and needn't be a level. Weight in a distant band can pull a mark far out, and the centre too.", "Densities of states are of both spins, and are converged to about 5%, except beside narrow peaks and in dips. Those at the Fermi level are averaged over about 0.1 eV, so beside a steep edge they take in its tail.", "The rest of the states lies in shells that aren't named, such as most elements' outer s, or in no orbital, as between the atoms. Most metals' empty p shells aren't projected on, so their neighbours' counts and shares take in part of that weight.", "These states are calculated without spin–orbit coupling, which would split In 5p and Sb 5p."], "structure": {"origin_choice": 2, "cell": {"a": 3.859, "c": 9.839}, "sites": [["Zr", "2c", 0.25, 0.25, 0.097], ["In", "2c", 0.25, 0.25, 0.418], ["Sb", "2c", 0.25, 0.25, 0.7924]], "relaxed_in": "r²SCAN+rVV10", "starting_structure": "a calculated one from the Alexandria database"}, "values": {"filled_shells": {"Zr 4d": {"electrons_per_atom": 3.2, "centre_eV": -1.9, "lower_mark_eV": -5.7, "upper_mark_eV": -0.5}, "In 5s": {"electrons_per_atom": 1.4, "centre_eV": -4.58, "lower_mark_eV": -7.8, "upper_mark_eV": -1.5}, "In 5p": {"electrons_per_atom": 1.7, "centre_eV": null, "lower_mark_eV": null, "upper_mark_eV": -0.4}, "Sb 5s": {"electrons_per_atom": 1.5, "centre_eV": -9.48, "lower_mark_eV": -10.5, "upper_mark_eV": -5.2}, "Sb 5p": {"electrons_per_atom": 3.5, "centre_eV": -2.85, "lower_mark_eV": -5.3, "upper_mark_eV": -1.1}}, "states_at_the_fermi_level_per_eV_per_atom": 0.41, "mean_states_per_eV_per_atom_in_ranges_from_the_fermi_level": {"−1.5 to 0 eV": 0.61, "−0.3 to 0 eV": 0.46, "0 to 0.3 eV": 0.4, "0 to 1.5 eV": 0.48}, "shares_at_the_fermi_level_percent": {"Zr 4d": 44, "In 5p": 29, "Sb 5p": 12, "In 5s": 7, "Sb 5s": 4, "the rest": 4}, "states_at_the_fermi_level_per_eV_per_atom_of_its_element": {"Zr 4d": 0.55, "In 5s": 0.091, "In 5p": 0.36, "Sb 5s": 0.044, "Sb 5p": 0.15}}, "ground_state": {"method": "r²SCAN+rVV10", "program": "our DFT code", "energy_above_hull_meV_per_atom": 68, "magnetic_order": "none"}, "notes_on_the_results": {"notes": ["Part of In 5p lies far down, among the s bands, which pull its lower mark down to −9.0 eV, and can pull its centre too, which comes out at −3.44 eV, so neither is given as a value.", "Within 1.5 eV of the Fermi level the density of states, per eV and atom and averaged over about 0.1 eV, is highest (0.99) at −0.90 eV. It stays above half of that from −1.13 to −0.33 eV. Within 1.5 eV of the Fermi level it is lowest (0.29) at −1.25 eV."]}, "run_times": {"this_property": ["Our DFT code, r²SCAN+rVV10 single point with density of states (6 atoms, 324 k-points, 2,023-point k-mesh for the density of states): 11 s on 16 vCPUs (AMD EPYC)."]}}